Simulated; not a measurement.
{"formula": "Tl2Hg3Te4", "space_group": "C2/c", "property": "relaxed structure and ground state", "method": {"name": "r²SCAN", "program": "ABINIT 10.8.3", "in_general": "The crystal is relaxed with density functional theory in ABINIT, a plane-wave PAW code, using r²SCAN, a meta-GGA functional, with spin. DFT starts from a learned potential's guess (PET-MAD or PET-OMat) where that lies near the starting structure, and from the starting structure too where the guess goes far. A few collinear magnetic orders are tried wherever a moment survives, and the relaxation keeps the starting symmetry unless such an order lowers it. All this is at 0 K, for perfectly ordered crystals, without zero-point energy, spin–orbit coupling, a Hubbard U or long-range dispersion forces. ABINIT's PAW files are the JTH set, which was made with PBE.", "caveats": ["Spin–orbit coupling, which is left out, may narrow this gap. In our tests on 202 insulators with thallium, pooled over methods from PBE and r²SCAN to hybrids and G₀W₀, it took 0.15 eV off the gap in the median, and up to 1.0."]}, "values": {"volume_Å3_per_atom": 33.93, "density_g_per_cm3": 8.27, "formation_energy_eV_per_atom": -0.257, "band_gap_eV": 1.02, "least_direct_gap_eV": 1.02, "magnetic_order": "none"}, "structure": {"cell": {"a": 13.016, "b": 7.446, "c": 14.194, "beta": 117.37}, "sites": [["Tl", "8f", 0.1648, 0.0899, 0.0478], ["Hg", "4e", 0, 0.1384, 0.25], ["Hg", "8f", 0.0561, 0.3758, 0.6502], ["Te", "8f", 0.1026, 0.3617, 0.4348], ["Te", "8f", 0.1834, 0.0955, 0.7643]], "relaxed_in": "r²SCAN", "starting_structure": "a measured one from the Crystallography Open Database", "before_relaxation": {"space_group": "C2/c", "cell": {"a": 12.648, "b": 7.357, "c": 13.701, "beta": 117.48}, "sites": [["Tl", "8f", 0.1516, 0.0912, 0.0383], ["Hg", "4e", 0, 0.1381, 0.25], ["Hg", "8f", 0.0692, 0.3858, 0.6519], ["Te", "8f", 0.1053, 0.3702, 0.4337], ["Te", "8f", 0.185, 0.0987, 0.7702]]}}, "measured": ["Measured at an unlisted temperature: a = 12.648 Å, b = 7.357 Å, c = 13.701 Å and β = 117.48° (Johnsen et al., Chemistry of Materials, 2011; COD 4000819). The relaxed volume is 8.0% larger. In the measured cell, the relaxed fractional coordinates put every atom within 0.18 Å of its measured place."], "notes_on_the_results": {"notes": ["Relaxed Tl₂Hg₃Te₄: space group C2/c, 18 atoms in the primitive cell, 33.93 Å³ per atom, 8.27 g/cm³", "Neighbours: Tl has 4 Te at 3.27 to 3.65 Å and 1 Hg at 3.64 Å [TlTe₄, all to one side, with angles of 65 to 155°; 2 more Te at 4.13 to 4.14 Å]. Hg1 has 4 Te (2 at 2.87 and 2 at 2.89 Å) [HgTe₄ tetrahedron, angles 105 to 116°]. Hg2 has 4 Te (2 at 2.69, 1 at 3.38 and 1 at 3.44 Å, the nearest two 165° apart) and 1 Tl at 3.64 Å [HgTe₄, with angles of 77 to 165°]. Te1 has 3 Hg (1 at 2.69, 1 at 2.87 and 1 at 3.38 Å, the nearest two 94° apart) and 2 Tl at 3.38 and 3.65 Å. Te2 has 3 Hg (1 at 2.69, 1 at 2.89 and 1 at 3.44 Å, the nearest two 100° apart) and 2 Tl at 3.27 and 3.41 Å. The shortest Hg–Hg distance is 3.74 Å and Tl–Tl 3.90 Å.", "DFT ends in this structure both from the starting structure and from a learned potential's guess.", "Formation energy: −0.257 eV per atom, from hcp Tl (space group P6_3/mmc), solid Hg (space group R-3m) and trigonal Te (space group P3_121).", "Magnetism: no moments survive from a start with parallel spins.", "Band gap (r²SCAN): 1.02 eV, direct, at Γ. Spin–orbit coupling, which is left out, may narrow this gap. In our tests on 202 insulators with thallium, pooled over methods from PBE and r²SCAN to hybrids and G₀W₀, it took 0.15 eV off the gap in the median, and up to 1.0."]}, "run_times": {"this_calculation": ["ABINIT, r²SCAN single point, 2 runs (18 atoms, 15 k-points, spin-polarised, light settings): 8.9 to 12 min each on 16 vCPUs (AMD EPYC).", "The learned potential PET-OMat, finite-difference Hessian to precondition DFT's relaxation, 3 runs (18 atoms): 10 to 14 s each on 4 vCPUs (AMD EPYC), summing to 36 s.", "ABINIT, r²SCAN relaxation, 3 runs (18 atoms): from 39 min (15 k-points, 8 steps) to 73 min (48 k-points, 3 steps) on 16 vCPUs (AMD EPYC), summing to 3.1 h.", "ABINIT, r²SCAN single point with band energies (18 atoms, 15 k-points, bands at 59 k-points): 32 min on 16 vCPUs (AMD EPYC).", "Together these used 63 vCPU-hours."]}}